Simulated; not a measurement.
{"formula": "TaNb5Ir2", "space_group": "P-4m2", "property": "plasma frequency and Fermi velocity", "method": {"name": "r²SCAN", "program": "The DFT code and BoltzTraP2 26.3.1", "known_error": "In our tests on 28 metals, its plasma frequencies missed the measured ones by 13% in the median and were mostly too high, most of all in the magnets Fe and FeSn, at 1.7 and 2.6 times the measured."}, "notes": ["BoltzTraP2 interpolated the bands from 360 irreducible k-points. The sums over the Fermi surface are at 300 K, without spin–orbit coupling. The plasma frequency is Drude's, unscreened. All electrons are taken to have one mean free path λ, which isn't calculated. Correlations that make electrons heavier are left out."], "values": {"plasma_frequency_eV": 4.02, "rms_fermi_velocity_1e5_m_per_s": 4.65, "resistivity_times_mean_free_path_1e-16_ohm_m2": 15.0, "lowest_plasma_frequency_eV": 3.99, "highest_plasma_frequency_eV": 4.04, "resistivity_times_mean_free_path_along_best_axis_1e-16_ohm_m2": 14.7, "resistivity_times_mean_free_path_along_worst_axis_1e-16_ohm_m2": 15.1}, "structure": {"cell": {"a": 5.139, "c": 5.167}, "sites": [["Ta", "1a", 0, 0, 0], ["Nb", "1d", 0, 0, 0.5], ["Nb", "4k", 0.2496, 0.5, 0.2497], ["Ir", "2g", 0, 0.5, 0.7521]], "relaxed_in": "r²SCAN", "starting_structure": "a calculated one from the Open Quantum Materials Database"}, "ground_state": {"method": "r²SCAN", "program": "dft", "energy_above_hull_meV_per_atom": 0, "magnetic_order": "none"}, "notes_on_the_results": {"notes": ["The plasma frequency is 4.04 eV in the ab plane and 3.99 along c, with a root mean square of 4.02. On their own k-mesh, these sums have 0.49 states per eV and atom at the Fermi level.", "The resistivity times λ is 15.1 × 10⁻¹⁶ Ω m² in the ab plane and 14.7 along c, with a harmonic mean of 15.0."]}, "run_times": {"this_property": ["r²SCAN single point with band energies, 2 runs (8 atoms, 320 k-points): 17 s (bands at 70 k-points) and 28 s (bands at 150 k-points) on 4 vCPUs (AMD EPYC).", "r²SCAN single point with band energies, 3 runs (8 atoms, 320 k-points): from 13 s (bands at 360 k-points) to 18 s (bands at 320 k-points) on 16 vCPUs (AMD EPYC), summing to 48 s.", "BoltzTraP2, band interpolation and Boltzmann transport, 3 runs (8 atoms, 7 bands): from 5 s (70 irreducible k-points) to 8 s (360 irreducible k-points) on 4 vCPUs, summing to 18 s.", "Together these used 17 vCPU-minutes."]}}